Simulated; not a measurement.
{"formula": "CaGe2O5", "space_group": "P-1", "property": "band gap under pressure", "method": {"name": "r²SCAN, from cells of slightly less and more volume with the shape and atoms relaxed, at 0 K", "program": "dft", "known_error": "In our tests of r²SCAN on nine mostly stiff crystals without moments, the gap's dE/d ln V was on average 1.0 eV from the measured one and its dE/dP 7 meV per GPa, though a soft crystal's error per GPa can be many times that."}, "notes": ["The remaining notes are on the crystal's structure and ground state.", "The gap in r²SCAN is typically 20 to 30% too narrow, by our tests."], "structure": {"cell": {"a": 5.423, "b": 5.535, "c": 6.882, "alpha": 105.18, "beta": 101.94, "gamma": 106.74}, "sites": [["Ca", "2i", 0.3388, 0.6808, 0.2307], ["Ge", "1a", 0, 0, 0], ["Ge", "1b", 0, 0, 0.5], ["Ge", "2i", 0.3113, 0.6807, 0.742], ["O", "2i", 0.068, 0.9298, 0.2459], ["O", "2i", 0.0786, 0.685, 0.8848], ["O", "2i", 0.2597, 0.3571, 0.5811], ["O", "2i", 0.3, 0.8868, 0.5889], ["O", "2i", 0.3778, 0.2345, 0.0655]], "relaxed_in": "r²SCAN", "starting_structure": "a measured one from the Crystallography Open Database"}, "values": {"gap_slope_with_pressure_meV_per_GPa": 65.1, "gap_slope_with_log_volume_eV": -8.16, "least_direct_gap_slope_with_log_volume_eV": -8.19, "hydrostatic_bulk_modulus_GPa": 125}, "ground_state": {"method": "r²SCAN", "program": "dft", "energy_above_hull_meV_per_atom": 0, "band_gap_eV": 3.47, "magnetic_order": "none"}, "notes_on_the_results": {"notes": ["With 2% less and more volume (steps of 0.02 in ln V), and the shape and atoms relaxed, the pressure changes by +2.68 and −2.33 GPa, which is a bulk modulus of 125 GPa. Each 1% of volume changes a by 0.51%, b by 0.12% and c by 0.36%, and the angles too.", "The r²SCAN gap changes by +159 meV when squeezed and by −167 meV when stretched, so dE/d ln V is −8.16 eV and dE/dP is 65.1 meV per GPa.", "The least direct gap changes by +161 meV when squeezed and by −167 meV when stretched, so its dE/d ln V is −8.19 eV and its dE/dP is 65.3 meV per GPa."]}, "run_times": {"this_property": ["r²SCAN relaxation in a fixed cell, 11 runs (16 atoms, 245 k-points): from 31 s (5 steps) to 2.5 min (6 steps) on 16 vCPUs, summing to 15 min.", "r²SCAN single point with band energies, 3 runs (16 atoms, 60 k-points, bands at 108 k-points): 5 to 15 s each on 16 vCPUs, summing to 33 s.", "Together these used 4.3 vCPU-hours."]}}